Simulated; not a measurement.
{"formula": "La4RuSn8", "space_group": "Pmm2", "property": "Mössbauer parameters", "of": {"nucleus": "99Ru"}, "method": {"name": "r²SCAN", "program": "dft", "known_error": "In our tests its isomer shifts missed 11 measured ones by 0.06 mm/s on average, of a range of 1.9."}, "notes": ["The parameters are for atoms at rest. Velocities are for the γ ray of 89.4 keV. The coupling is eQVzz, for the excited level's tabulated quadrupole moment Q of +231 mb (Stone, IAEA, INDC(NDS)-0833, 2021).", "The hyperfine field rests on the calculated magnetic order, leaves out its orbital and dipolar parts, which can be as large, and isn't given as a value. In our tests on two oxides, with parallel spins, it was 0.9 and 2.9 times the measured one.", "The isomer shift is against Ru metal, from the density at the nucleus by a straight line that is fitted to the measured shifts of 11 sites. Four of those are complex ions, which we calculated in salts of our own choice. We haven't compared this nucleus's calculated couplings with measured ones.", "Spin–orbit coupling is left out, which can move the gradients at and beside Sn. In our tests it moved some heavy elements' by next to nothing, and Bi's in Bi₂Se₃ by over half.", "The gradients are those of the magnetic state, whose order, uneven filling of the orbitals or slight distortion can give a site a gradient or an asymmetry that the structure's symmetry forbids."], "caution": "The crystal's structure or ground state is in some doubt; see the notes after the results.", "structure": {"cell": {"a": 4.53, "b": 4.649, "c": 17.593}, "sites": [["La", "1a", 0, 0, 0], ["La", "1b", 0, 0.5, 0.4924], ["La", "1c", 0.5, 0, 0.2011], ["La", "1d", 0.5, 0.5, 0.7048], ["Ru", "1a", 0, 0, 0.7911], ["Sn", "1a", 0, 0, 0.3506], ["Sn", "1a", 0, 0, 0.6438], ["Sn", "1b", 0, 0.5, 0.1545], ["Sn", "1b", 0, 0.5, 0.8616], ["Sn", "1c", 0.5, 0, 0.5368], ["Sn", "1c", 0.5, 0, 0.8625], ["Sn", "1d", 0.5, 0.5, 0.0413], ["Sn", "1d", 0.5, 0.5, 0.3428]], "relaxed_in": "r²SCAN", "starting_structure": "a calculated one from the Alexandria database"}, "values": {"sites": {"Ru": {"isomer_shift_mm_per_s": -0.48, "quadrupole_coupling_mm_per_s": -0.23, "Vzz_1e21_V_per_m2": -2.94, "asymmetry": 0.22, "Vzz_axis": "along c (towards a neighbouring Sn)", "contact_hyperfine_field_T": null}}}, "ground_state": {"method": "r²SCAN", "program": "dft", "energy_above_hull_meV_per_atom": 54, "magnetic_order": "antiferromagnetic", "kind_of_order_is_decided_in_this_method": false}, "notes_on_the_results": {"notes": ["At Ru the calculation gives a contact hyperfine field of size 2.3 T.", "By Löwdin's projections, Ru's d orbitals hold 7.61 electrons, and dxy + dx²−y² − (dxz + dyz)/2 − dz² is −0.12, with z along the axis of Vzz. These counts move charge from anions to cations, so they compare only between sites with like neighbours, and to about 0.03 electron. A positive imbalance makes Vzz more positive, but uneven p orbitals, which aren't counted, often outweigh it.", "The remaining notes are on the crystal's structure and ground state.", "The magnetic order is undecided, since the lowest states are too close to rank with confidence. Only some starts reach its moments, and DFT often gives such a metal moments that the real one lacks, so this one's may not be real."]}, "run_times": {"this_property": ["r²SCAN single point with electric field gradients, 2 runs (26 atoms, spin-polarised): 2.9 min (80 k-points) and 3.6 min (128 k-points) on 16 vCPUs (AMD EPYC).", "r²SCAN single point (26 atoms, 128 k-points, spin-polarised): 6.0 min on 16 vCPUs (AMD EPYC).", "Together these used 3.3 vCPU-hours."]}}